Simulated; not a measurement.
{"material": "amorphous Sn₈₀Hf₂₀ oxide", "family": "amorphous oxide semiconductors", "design": {"base": "Sn", "second": "Hf", "second_percent": 20, "third": null, "third_percent": 0, "fourth": null, "fourth_percent": 0}, "nominal_atomic_percent": {"Hf": 6.67, "O": 66.67, "Sn": 26.67}, "method": "One cell of this glass, which learned potentials quenched from the melt and DFT then relaxed. One cell's values scatter about the glass's. Springs kept the hot anions from pairing. So fast a quench leaves more disorder than a real glass has, and the composition may really crystallise or unmix. VASP then calculated the cells in r²SCAN+rVV10 at one k-point, without spin. A cell counts as relaxed if no force is over 0.15 eV/Å. A learned potential proposes how the ions follow a strain or a field, and directions in which it slides are pinned. That can leave one cell's modulus a fifth too high. The moduli are Voigt's averages, an upper bound. Neighbours are counted within 1.32 times the cation's usual distance to its three nearest anions, and their means are over the cations. The mean bond length averages each kind of bond's median. The formation energy is from the elements' crystals and molecules, whose runs had their own cutoff and k-meshes, with no correction. The electrons' responses are plain r²SCAN's. ε∞ is from our DFT code, by perturbation theory on a 3×3×3 mesh, with the cells as VASP had relaxed them. The ions' part of κ is VASP's, with Born charges from a finite field at one k-point. The spectrum is VASP's, of independent electrons on a 3×3×3 mesh, with the empty bands raised by HSE06's shift. Tauc's line is fitted where α is 30,000 to 200,000 per cm, and no gap is given where it ends well below the cells' lowest transitions. The index is at 633 nm, from our DFT code's ε∞, with that spectrum's dispersion.", "check_against_measurements": {"summary": "Against measurements on dense films and bulk glasses of oxides and oxynitrides, this method's mean error, and its root-mean-square error in a change, were: density 1% low and 5% (45 cases); Young's modulus 18% low and 21% (29 cases); index 1% high and 3% (34 cases); dielectric constant κ 3% low and 37% (76 cases); Tauc gap 13% low and 23% (31 cases, and 1 with no value). Over amorphous materials of all sorts, they were 1% high and 2% for 50 bond lengths, and 1% high and 13% for 53 coordination numbers. No formation energy or thermal conductivity was compared. Those cases had ε∞ from VASP's finite field at one k-point, so the index and κ with our DFT code's ε∞ haven't been compared with measurements.", "properties": {"density": {"bar": "met", "least_change_taken_as_resolved": "12%"}, "Young's modulus": {"bar": "missed, with an error in a change of 21% (23% among films), against a bar of 11% and 64% for predicting no change", "least_change_taken_as_resolved": "26%"}, "refractive index": {"bar": "missed, with an error in a change of 4.1% among films, against a bar of 3.5% and 19% for predicting no change", "least_change_taken_as_resolved": "7%"}, "dielectric constant κ": {"bar": "missed, with an error in a change of 37% (45% among films), against a bar of 15% and 90% for predicting no change", "least_change_taken_as_resolved": "57%"}, "mean bond length": {"bar": "missed, with an error in a change of 2.7% among films, against a bar of 2% and 22% for predicting no change", "least_change_taken_as_resolved": "4%"}, "mean coordination number": {"bar": "missed, with an error in a change of 13% (15% among films), against a bar of 10% and 69% for predicting no change", "least_change_taken_as_resolved": "17%"}}}, "atoms_in_the_cell": {"Hf": 7, "O": 68, "Sn": 27}, "density_g_per_cm3": 7.242, "youngs_modulus_gpa": 136.787, "mean_coordination": 6.147, "mean_bond_length_angstrom": 2.08, "formation_energy_ev_per_atom": -2.147, "static_dielectric_constant": 16.497, "refractive_index": 2.132, "tauc_gap_ev": 2.603, "bulk_modulus_gpa": 123.801, "shear_modulus_gpa": 51.977, "electronic_dielectric_constant": 4.356, "hse06_gap_between_levels_at_gamma_ev": 2.481, "failures": [], "structure_from_the_learned_potential": {"cubic_cell_side_angstrom": 10.862, "positions_angstrom": {"Hf": [[9.563, 1.049, 5.554], [0.535, 6.206, 0.52], [2.086, 8.14, 2.88], [10.517, 8.506, 9.429], [8.083, 5.668, 8.76], [8.046, 8.942, 7.015], [10.312, 10.03, 1.413]], "O": [[3.457, 9.99, 6.52], [9.017, 0.321, 2.717], [8.658, 3.701, 9.0], [2.185, 2.705, 2.901], [9.742, 8.769, 3.136], [8.196, 2.407, 4.559], [10.808, 1.984, 9.301], [9.055, 7.138, 9.68], [1.136, 8.123, 5.162], [0.729, 6.539, 2.976], [0.837, 4.417, 1.537], [3.686, 6.087, 9.891], [10.683, 2.044, 3.989], [10.138, 8.234, 7.188], [6.463, 10.403, 1.822], [8.03, 1.087, 10.506], [9.953, 2.898, 6.451], [5.688, 2.119, 5.527], [3.201, 0.064, 4.076], [3.539, 4.783, 2.827], [2.423, 6.978, 1.213], [9.855, 5.37, 7.337], [4.305, 7.464, 7.187], [6.026, 5.596, 8.73], [7.2, 4.334, 6.647], [5.237, 3.755, 0.659], [2.724, 3.205, 10.716], [2.649, 2.466, 5.5], [5.466, 6.543, 1.696], [6.049, 9.459, 6.992], [10.379, 10.378, 10.203], [4.905, 1.883, 3.024], [5.485, 10.854, 9.93], [6.223, 8.128, 10.657], [3.714, 8.745, 9.607], [8.371, 10.045, 5.272], [8.459, 9.074, 0.874], [7.548, 7.492, 2.92], [8.23, 9.71, 8.862], [9.424, 6.267, 1.311], [4.438, 3.9, 7.689], [6.158, 2.889, 9.377], [3.304, 0.829, 1.365], [5.985, 7.095, 5.099], [0.333, 1.258, 1.471], [3.609, 7.592, 4.103], [1.138, 4.868, 5.216], [0.604, 0.17, 5.134], [0.246, 4.627, 10.037], [1.017, 7.007, 9.553], [1.197, 9.912, 2.573], [4.693, 1.12, 7.604], [9.52, 4.478, 3.519], [9.355, 6.425, 5.169], [6.565, 4.787, 3.862], [1.691, 3.502, 7.946], [5.68, 9.858, 4.147], [10.187, 0.015, 7.259], [9.527, 3.123, 0.733], [3.773, 8.962, 1.83], [0.161, 8.298, 0.613], [4.277, 5.136, 5.47], [1.494, 9.067, 8.226], [7.978, 1.296, 7.364], [7.497, 7.058, 7.265], [7.398, 2.678, 1.989], [1.948, 6.125, 7.171], [7.453, 5.236, 10.75]], "Sn": [[9.337, 2.44, 2.581], [4.585, 4.268, 9.684], [3.731, 2.798, 1.569], [8.892, 4.336, 5.443], [10.647, 3.726, 8.252], [0.843, 9.627, 6.471], [7.6, 3.172, 10.839], [5.68, 5.911, 6.777], [4.271, 7.573, 0.424], [4.973, 5.998, 3.605], [9.51, 6.748, 3.221], [2.719, 7.344, 8.525], [7.069, 10.089, 10.733], [3.94, 1.06, 5.706], [9.265, 0.732, 8.947], [0.682, 2.867, 0.168], [1.581, 4.595, 3.326], [6.329, 2.474, 7.442], [0.246, 6.597, 6.209], [7.782, 9.579, 3.289], [7.523, 7.004, 0.892], [2.744, 4.207, 6.489], [1.437, 0.921, 3.312], [4.586, 10.678, 2.494], [4.733, 8.643, 5.503], [6.402, 2.865, 3.753], [4.665, 10.081, 8.36]]}}, "structure_relaxed_by_dft": {"cubic_cell_side_angstrom": 10.832, "positions_angstrom": {"Hf": [[9.523, 1.042, 5.535], [0.528, 6.192, 0.504], [2.074, 8.12, 2.906], [10.459, 8.5, 9.41], [8.058, 5.626, 8.729], [8.02, 8.917, 6.991], [10.292, 10.015, 1.409]], "O": [[3.406, 9.958, 6.5], [8.988, 0.329, 2.713], [8.626, 3.654, 8.966], [2.179, 2.694, 2.88], [9.714, 8.746, 3.133], [8.164, 2.395, 4.557], [10.801, 1.969, 9.268], [9.007, 7.108, 9.676], [1.143, 8.111, 5.14], [0.725, 6.52, 2.979], [0.842, 4.403, 1.52], [3.662, 6.062, 9.867], [10.65, 2.045, 3.983], [10.108, 8.219, 7.158], [6.452, 10.373, 1.809], [8.0, 1.08, 10.474], [9.926, 2.892, 6.425], [5.666, 2.12, 5.513], [3.189, 0.06, 4.056], [3.542, 4.768, 2.825], [2.408, 6.956, 1.224], [9.827, 5.358, 7.319], [4.29, 7.443, 7.176], [5.999, 5.559, 8.721], [7.19, 4.332, 6.646], [5.24, 3.757, 0.667], [2.736, 3.2, 10.667], [2.634, 2.459, 5.47], [5.46, 6.509, 1.68], [6.021, 9.45, 6.992], [10.362, 10.372, 10.18], [4.892, 1.875, 3.023], [5.459, 0.006, 9.909], [6.194, 8.109, 10.618], [3.692, 8.725, 9.595], [8.333, 10.016, 5.252], [8.447, 9.052, 0.856], [7.514, 7.471, 2.886], [8.242, 9.664, 8.842], [9.402, 6.235, 1.305], [4.425, 3.877, 7.658], [6.117, 2.84, 9.368], [3.333, 0.833, 1.31], [5.999, 7.096, 5.092], [0.345, 1.247, 1.465], [3.606, 7.56, 4.109], [1.12, 4.851, 5.198], [0.587, 0.162, 5.113], [0.25, 4.61, 9.994], [0.983, 6.983, 9.501], [1.191, 9.884, 2.571], [4.653, 1.119, 7.592], [9.499, 4.46, 3.51], [9.309, 6.42, 5.157], [6.586, 4.788, 3.86], [1.705, 3.486, 7.916], [5.663, 9.85, 4.147], [10.172, 0.028, 7.231], [9.498, 3.107, 0.729], [3.766, 8.929, 1.852], [0.151, 8.274, 0.602], [4.292, 5.115, 5.447], [1.487, 9.053, 8.223], [7.952, 1.27, 7.329], [7.473, 7.041, 7.266], [7.363, 2.657, 1.989], [1.951, 6.119, 7.135], [7.448, 5.201, 10.718]], "Sn": [[9.306, 2.44, 2.577], [4.544, 4.228, 9.658], [3.733, 2.797, 1.565], [8.863, 4.331, 5.429], [10.631, 3.706, 8.217], [0.869, 9.614, 6.462], [7.567, 3.148, 10.814], [5.667, 5.905, 6.768], [4.252, 7.542, 0.434], [4.986, 5.994, 3.593], [9.475, 6.73, 3.208], [2.704, 7.319, 8.515], [7.047, 10.059, 10.69], [3.928, 1.057, 5.686], [9.243, 0.745, 8.921], [0.684, 2.852, 0.164], [1.58, 4.584, 3.31], [6.312, 2.467, 7.43], [0.243, 6.586, 6.184], [7.758, 9.55, 3.27], [7.526, 6.988, 0.848], [2.743, 4.204, 6.456], [1.426, 0.921, 3.321], [4.578, 10.655, 2.476], [4.723, 8.623, 5.493], [6.382, 2.869, 3.748], [4.623, 10.062, 8.349]]}}, "run_times": ["melt and quench on the learned potential PET-MAD-S 1.6, 6 runs (99 to 102 atoms): 2,344 to 3,957 s each on 16 vCPUs (AMD EPYC, Intel Xeon).", "r²SCAN response to a field in our DFT code, 4 runs (99 to 102 atoms): 30 to 41 s each on one H100."]}